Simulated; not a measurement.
{"film": "amorphous Ga–Zn oxide (Ga:Zn = 1:2)", "defect": "a proton", "series": "Protons in whole cells of amorphous In–Ga–Zn oxides, from film to film", "method": "Plane-wave PAW DFT in our DFT code, at the one k-point (¼, ¼, ¼) and at the film's own fixed lattice. r²SCAN found the structures, with the middle of a smooth cutoff at 330 eV in the searches and then at 540 eV. HSE06, DD-PBE0 and HISS are single points at those structures, at 510 eV. DD-PBE0 has 1/ε∞ = 0.302 of exact exchange, by the film's calculated ε∞, and HISS is a double range-separated hybrid. An even number of electrons was relaxed without spin, and then tested for a lower magnetic state in r²SCAN, but not in the hybrids. \"HSE06, relaxed\" has each structure converged again in HSE06. The search alone was at the k-point (½, ½, ½). A site is named by the metals about its O in the perfect film. The proton was relaxed from three starts on every O, and from more on the lower ones, with no anneal of the film. The hydride was relaxed in holes throughout the cell, and again about the lowest. A minimum or a hop wasn't kept if its atoms that move over 0.5 Å are 20 or more, and form a chain across the cell, and so join their own images. A glass can relax for good when it's disturbed. So at low or limiting minima the defect was undone and the film relaxed, and any gain of over 0.05 eV was added back there, and at each minimum that is nearer to that film than to the first. That test can miss a gain, so a low site may still owe some of its depth to one. It can also find a gain that a form hadn't taken, which puts that form too high. H⁻ was also searched at a few single sites of the same cell, at (¼, ¼, ¼) and with its hops. The lowest of those forms count too where, after tests for a chain and for a gain, they lie clearly under the others in r²SCAN or in a hybrid's single point. At −1, H was also searched throughout the cell as a hydroxyl beside two electrons that metals trap, mostly by drawing two metals together as the O between them made way. That search was at (¼, ¼, ¼), and passed over any form whose undoing left the glass itself lower. Each such form has its own correction for images. It had no hops, so how fast it arises is unknown. The table's energies are r²SCAN single points at 540 eV on the search's structures. An O's lowest minimum may also be one that the search for hops came upon, and the low sites were searched hardest. The cell's lowest were relaxed again at 540 eV. A linear fit of ours, of the hybrids' energies to interatomic distances, then picked any further minima of charge +1 that a hybrid might put under the lowest, and up to three of those were converged too. One was passed over if it lay in another relaxed film, or if its own or a neighbour's undoing showed a gain in r²SCAN, or by that fit one of over half its depth in a hybrid. No value is the fit's. A formation energy has the Fermi level at the same method's conduction edge, with the atoms at rest, counts O from ½O₂ and H from ½H₂, and has Kumagai and Oba's correction for a charge's images, as the mean over the cell's converged structures at that charge. The level is the Fermi level at which the lowest forms that were found at the two charges tie, wherever they lie in the cell. It's counted from that edge, so one in the gap is negative. Lengths, charges and harmonic wavenumbers are r²SCAN's. In, Ga and Zn count as bonded to O within 2.65, 2.35 and 2.5 Å, and to H within 2.45, 2.2 and 2.25. A bond to O is broken or made if it passes that by 0.15 Å on both sides.", "film's_making": "The film is modelled by 7 cubic, periodic and stoichiometric cells of 156 atoms, with no surface and no hydrogen of their own. A learned potential cooled each from a melt, at 30 K/ps from 1,900 to 700 K, at no pressure. Most compositions were cooled more slowly, but those like this one then tend to crystallise. 1 more of this film's cells was dropped for beginning to crystallise. r²SCAN relaxed the cells to zero pressure, though a cube keeps a shear stress of about 1 GPa, and aged them: it put a vacancy (neutral, and +2) or a proton at each O, or a hydride beside each metal atom, relaxed, undid that and relaxed again, and kept any form that was over 0.04 eV lower with no O–O or metal–metal bond. A wider search can still find lower ones. A sputtered or ALD film isn't made so, and its structure may differ.", "known_errors": "In six cells of different compositions, r²SCAN's search for the proton went on with more starts at every O and about 70% more hops, which lowered the lowest site in one, by 0.06 eV. An anneal by a learned potential, of 32 ps at up to 900 K, then led to a deeper site in two, by 0.12 and 0.18 eV (9 and 15% of the long-range barrier), or in all six, by up to 0.5, if changes that span the cell count. None of those cells was of lowered density. Some of a site's depth in a hybrid may be a gain of the film's that r²SCAN lacks. The remaining tests were of defects at single sites in such films. Forms in five compositions were relaxed again in cells eight times as large, in r²SCAN at the lower cutoff and with no new search. Some bare vacancies then gave their electrons to the band, and fell by 0.4 to 1.5 eV (30% of r²SCAN's gap or more), so the small cell can hold forms that a film wouldn't. They were all three neutral ones whose filled level lay within 0.3 eV of the conduction edge, three of 13 from there to 0.7, and seven of nine at +1 within 0.6, but none of 13 deeper forms. With electrons kept at the defect, 39 levels moved by 0.05 eV (root mean square; 4% of that gap), and 81 formation energies by 0.06, but 20 others, in which more than five atoms move over 0.5 Å, by 0.18 (15%). At the same structures, 16 r²SCAN levels differed in VASP by 0.04 eV, and 40 formation energies by 0.07 (root mean squares; 3 and 5% of the gap). From each method's conduction edge, 29 levels lay on average 0.57 eV higher in r²SCAN than in the RPA with G₀W₀'s edge, and 0.40 higher in HSE06 (19 and 14% of G₀W₀'s gap). DD-PBE0's and HISS's differed from the RPA's by 2 and 5% of it (root mean squares), though their gaps are 17% wider. Those tests were made before the hydroxyl was searched at −1. With about twice the starts its energy stayed within 0.05 eV at 17 of 24 sites, fell at six, by up to 0.3 eV (about 25% of r²SCAN's gap), and rose at one, by 0.4. A site then also starts from the whole cell's other minima, which lowered about one in eight, by a median of 0.3 eV and up to 1.2. Others may be missed by as much. In cells eight times as large, 20 forms with two electrons trapped beside one H were relaxed again too. Five of the nine whose filled level lay over r²SCAN's conduction edge or within 0.3 eV of it gave them to the band, but none of 11 deeper ones. With their electrons kept, their levels moved by 0.05 eV (root mean square; 3% of r²SCAN's gap). With the hydroxyl, 13 r²SCAN levels differed in VASP by 0.02 eV (2% of the gap), and 11 lay on average 0.57 eV over the RPA's, HSE06's 0.36 over, DD-PBE0's 0.04 under and HISS's 0.06 over (19, 12, 1 and 2% of G₀W₀'s gap). The correction for images puts its whole charge at the H, which by a model of two point charges lowers its level by about 0.02 eV.", "lab_check": "We found no measured thermodynamic level or formation energy of this defect in an amorphous film, so those and their trends with composition are unchecked. r²SCAN and HSE06 make H a shallow donor in crystalline ZnO, In₂O₃ and β-Ga₂O₃, as H or muonium is observed to be, while DD-PBE0 and HISS put its (+1/−1) level 0.3 eV under β-Ga₂O₃'s conduction edge. In dense amorphous InGaZnO₄ each method makes the lowest H⁺ stabler than the lowest H⁻ up to the conduction edge, in all eight cells, and in HSE06 no neutral atom was stable at any of 58 sites, as measured carriers and muons imply. A hydroxyl beside two trapped electrons, which was searched after that check, is stabler than the cell's lowest H⁺ at the edge in one of them in DD-PBE0 and HISS, and in none in r²SCAN or HSE06. With no bar set, H⁻'s filled level there (at the 50 or so sites where it stood out from the valence band) was on average 27% shallower in HSE06 than a measured state that grows with H but may be OH's, and 3 to 6% deeper in HISS and DD-PBE0. Five of hydrogen's harmonic wavenumbers in crystalline ZnO and In₂O₃ were 5.3% from measured ones in r²SCAN (root mean square, with the stretches' anharmonicity taken out), which just misses our bar of 5%. HSE06's gap of amorphous InGaZnO₄ is 21% under measured ones, and DD-PBE0's and HISS's are 8 to 9% over.", "cell": {"name": "cell 7", "atoms": "Ga24 Zn48 O84", "side_Å": 12.62, "film's_density_g/cm³": 5.14, "defects_per_cm³": "5e+20"}, "table_in_r²SCAN": {"columns": "the O and its metals; and at its lowest minimum, H's distances to that O and to the next in Å, the furthest move of an atom of the film in Å, and the energy. Energies are in eV, over the table's lowest.", "rows": ["72 GaZn2 0.985 1.78 0.8 1.03", "73 GaZn3 0.981 1.73 0.7 0.86", "74 Ga2Zn 0.971 2.70 0.7 1.52", "75 Ga2Zn 0.972 2.86 0.2 1.47", "76 GaZn3 0.983 1.90 1.1 0.91", "77 GaZn2 0.978 1.95 1.6 0.61", "78 GaZn2 0.996 1.65 1.9 0.20", "79 GaZn2 1.006 1.69 1.0 0.83", "80 Ga2Zn 1.045 1.51 1.2 1.60", "82 GaZn2 0.974 2.04 0.9 0.78", "83 GaZn3 1.006 1.73 0.7 0.61", "84 Ga2Zn 0.984 2.10 0.4 1.26", "85 GaZn2 0.992 1.82 0.9 1.46", "86 GaZn2 0.977 2.21 0.6 0.84", "87 GaZn2 0.988 2.00 0.6 0.94", "88 GaZn3 0.973 2.44 0.8 1.18", "89 GaZn3 0.985 1.85 1.2 0.19", "90 GaZn3 1.011 1.63 0.9 0.99", "91 Ga2Zn 0.996 1.78 1.0 0.84", "92 GaZn3 0.982 1.83 0.9 1.25", "93 Zn4 0.981 1.86 0.9 0.63", "94 GaZn2 0.982 2.17 0.7 0.76", "95 Ga2Zn2 0.966 2.46 1.1 1.41", "96 GaZn3 0.983 1.91 1.0 0.68", "97 GaZn2 0.972 1.97 1.0 0.84", "98 GaZn2 1.018 1.48 1.3 0.65", "99 Zn4 0.979 2.00 0.8 1.33", "100 Ga2Zn2 1.019 1.65 0.9 1.32", "101 GaZn3 1.042 1.54 1.7 0.66", "102 GaZn2 0.974 2.22 1.0 0.74", "103 Ga2Zn2 0.976 1.87 2.0 0.51", "104 Ga2Zn 0.985 1.86 1.1 0.99", "105 GaZn2 0.974 2.57 0.3 1.07", "106 GaZn2 1.005 1.63 1.6 0.00", "107 GaZn3 0.976 2.29 0.9 1.26", "108 GaZn2 1.022 1.59 0.5 0.85", "109 GaZn2 0.977 1.83 1.9 0.40", "110 GaZn3 0.986 1.84 0.7 0.69", "111 GaZn2 0.970 2.63 0.3 1.02", "112 GaZn2 1.007 1.66 0.9 1.08", "113 Ga3 1.055 1.47 1.6 0.26", "114 Zn4 1.000 1.64 1.6 0.42", "115 Zn4 0.980 1.99 1.4 1.22", "116 Ga2Zn 0.974 2.27 0.4 1.57", "117 Ga2Zn 0.972 2.68 0.2 1.12", "118 GaZn3 0.994 1.86 1.9 1.10", "119 Zn4 0.992 1.78 1.8 0.38", "120 Zn3 0.972 2.38 0.6 0.41", "121 GaZn2 0.985 2.00 0.3 0.75", "122 Ga2Zn2 1.037 1.43 1.0 0.71", "123 Ga2Zn 0.988 1.96 0.6 1.53", "124 GaZn3 0.999 1.80 1.3 1.28", "125 Zn4 0.968 2.52 1.0 1.34", "126 Ga2Zn 1.067 1.46 0.5 1.23", "127 GaZn3 0.969 2.70 1.1 1.57", "128 GaZn2 0.987 1.78 0.3 0.92", "129 Zn4 0.969 2.41 1.5 0.42", "130 GaZn3 0.982 2.03 1.8 0.86", "131 GaZn2 1.017 1.58 1.2 0.71", "132 Ga2Zn 0.987 2.03 0.6 1.03", "133 Zn3 0.972 1.85 1.6 0.46", "134 Ga2Zn 1.005 1.61 1.3 1.50", "135 Ga2Zn 0.997 1.86 0.6 0.88", "136 GaZn2 0.984 2.02 0.9 0.91", "137 Zn4 0.977 1.92 1.2 0.99", "138 GaZn2 0.978 2.35 0.5 1.67", "139 GaZn2 1.008 1.48 1.2 0.58", "140 GaZn2 1.039 1.54 0.5 1.00", "141 GaZn2 0.979 1.91 0.3 1.39", "142 Ga2Zn2 0.977 2.32 1.3 1.51", "143 Zn4 0.971 2.46 2.2 0.81", "144 GaZn3 0.983 1.91 0.9 1.24", "145 Ga2Zn2 1.000 1.86 0.9 1.78", "146 GaZn3 0.974 1.91 0.7 1.25", "147 GaZn3 0.996 1.83 0.8 1.10", "148 GaZn2 0.968 2.37 1.0 0.72", "149 Zn3 0.972 2.25 0.3 0.38", "150 Ga2Zn 0.978 2.09 0.9 1.10", "151 Ga2Zn 0.997 1.76 1.1 0.61", "152 Ga2Zn2 0.993 1.75 1.1 1.41", "153 GaZn3 1.013 1.75 0.8 1.53", "154 GaZn3 1.020 1.69 0.5 1.35", "155 GaZn2 1.002 1.74 0.3 1.01"], "mean_eV": 0.97, "standard_deviation_eV": 0.39, "mean_by_metals_eV": {"Zn3": "0.42 at 3 sites", "Zn4": "0.84 at 9 sites", "GaZn2": "0.85 at 28 sites", "GaZn3": "1.03 at 20 sites", "Ga2Zn": "1.22 at 15 sites", "Ga2Zn2": "1.24 at 7 sites"}}, "O_on_which_no_minimum_was_kept": {"Ga2Zn": 1}, "cell's_gap_eV": {"r²SCAN": 1.58, "HSE06": 2.79, "DD-PBE0": 4.0, "HISS": 3.7, "HSE06, relaxed": 2.82}, "lowest_at_charge_+1": [{"site": "O 106 (GaZn2)", "its_metals_in_the_perfect_film_(and_how_many_O_each_has)": "Zn at 1.84 Å (4 O), Ga at 1.84 Å (4 O), Zn at 1.89 Å (4 O)", "hydrogen_is": "a hydroxyl", "hydrogen": [{"nearest_O_Å": 1.004, "next_O_Å": 1.64, "between_those_O_Å": 2.62, "nearest_O's_metals": "Zn at 1.90 Å (4 O), Zn at 1.94 Å (4 O), Zn at 2.22 Å (4 O)", "Bader_charge_e": 0.64}], "H's_wavenumbers_cm⁻¹": [2967, 1152, 952], "film's_change": {"furthest_move": "Ga by 1.60 Å", "move_over_0.5_Å": "1 Ga, 2 Zn and 1 O", "bonds_broken": "2 Ga–O and 1 Zn–O", "bonds_made": "2 Ga–O and 2 Zn–O"}, "atoms_within_3.5_Å_xyz": "H 0.00 0.00 0.00; O -0.70 -0.19 0.69; O 1.31 0.48 -0.85; Zn -1.16 1.57 1.36; Zn 0.40 -1.93 1.52; Zn -2.06 -1.49 0.40; O 1.97 -0.95 1.61; Ga 1.13 -0.28 -2.47; O -0.40 -1.28 -2.46; O -0.69 -2.94 0.28; Ga 1.83 0.70 2.36; O 0.34 1.73 2.62; Ga 2.90 1.28 -0.51; O -1.27 2.98 0.00; Zn -0.42 -3.01 -1.66", "formation_energy_eV": {"r²SCAN": -1.12, "HSE06": -0.93, "DD-PBE0": -0.44, "HISS": -0.62}}, {"site": "O 106 (GaZn2)", "its_metals_in_the_perfect_film_(and_how_many_O_each_has)": "Zn at 1.84 Å (4 O), Ga at 1.84 Å (4 O), Zn at 1.89 Å (4 O)", "hydrogen_is": "a hydroxyl", "hydrogen": [{"nearest_O_Å": 1.013, "next_O_Å": 1.59, "between_those_O_Å": 2.59, "nearest_O's_metals": "Zn at 1.90 Å (4 O), Zn at 1.94 Å (4 O), Zn at 2.21 Å (4 O)", "Bader_charge_e": 0.65}], "H's_wavenumbers_cm⁻¹": [2805, 1177, 990], "film's_change": {"furthest_move": "Ga by 1.58 Å", "move_over_0.5_Å": "1 Ga, 3 O and 4 Zn", "bonds_broken": "2 Ga–O and 3 Zn–O", "bonds_made": "2 Ga–O and 6 Zn–O"}, "atoms_within_3.5_Å_xyz": "H 0.00 0.00 0.00; O -0.72 -0.22 0.68; O 1.29 0.45 -0.81; Zn -1.20 1.51 1.41; Zn 0.36 -1.96 1.51; Zn -2.10 -1.48 0.37; Ga 1.10 -0.28 -2.43; O 1.92 -0.99 1.67; O -0.41 -1.31 -2.46; Ga 1.72 0.66 2.42; O -0.75 -2.96 0.27; Ga 2.85 1.29 -0.41; O 0.16 1.54 2.81; O -1.30 2.94 0.07; Zn -0.47 -3.04 -1.66", "formation_energy_eV": {"r²SCAN": -0.99, "HSE06": -0.77, "DD-PBE0": -0.27, "HISS": -0.38, "HSE06, relaxed": -0.74}}], "lowest_H⁻_at_charge_−1,_from_146_starts": [{"hydrogen_is": "H on metal", "hydrogen": [{"nearest_O_Å": 2.789, "its_metals": "Zn at 1.64 Å (3 O), Zn at 1.96 Å (4 O)", "Bader_charge_e": -0.45}], "H's_wavenumbers_cm⁻¹": [1510, 611, 539], "film's_change": {"furthest_move": "Zn by 1.06 Å", "move_over_0.5_Å": "1 Zn", "bonds_broken": "1 Zn–O"}, "atoms_within_3.5_Å_xyz": "H 0.00 0.00 0.00; Zn -1.28 -0.33 -0.96; Zn 1.49 0.00 1.27; O 0.20 0.23 2.77; O 2.39 -1.45 0.28; Zn 1.05 2.45 -0.93; O -2.37 1.24 -1.10; O 2.08 1.91 0.77; O -0.67 -0.83 -2.75; O -2.12 -1.32 1.82; Ga -1.61 0.22 2.71; Zn -1.98 2.53 0.16; O 0.46 1.88 -2.61; Zn 2.18 -2.05 -1.52; O -2.90 -1.59 -0.99; Ga 0.67 0.27 -3.37; O -0.19 3.47 0.31", "formation_energy_eV": {"r²SCAN": 0.22, "HSE06": 0.04, "DD-PBE0": -0.44, "HISS": -0.23, "HSE06, relaxed": 0.03}}, {"hydrogen_is": "H on metal", "hydrogen": [{"nearest_O_Å": 2.608, "its_metals": "Zn at 1.58 Å (3 O), Zn at 1.96 Å (4 O)", "Bader_charge_e": -0.39}], "H's_wavenumbers_cm⁻¹": [1677, 774, 604], "film's_change": {"furthest_move": "Zn by 2.09 Å", "move_over_0.5_Å": "4 Zn, 3 O and 1 Ga", "bonds_broken": "1 Ga–O and 5 Zn–O", "bonds_made": "6 Zn–O"}, "atoms_within_3.5_Å_xyz": "H 0.00 0.00 0.00; Zn -1.38 -0.09 -0.77; Zn -0.62 0.42 1.81; O 2.47 -0.84 -0.12; O 0.33 -1.51 2.12; O -2.34 -0.53 1.24; Zn 1.47 -1.28 -1.92; O -0.78 2.34 1.31; Zn 1.57 -2.30 0.79; Zn 2.68 0.49 1.26; O -2.03 1.51 -1.66; O 2.10 2.21 0.71; O 0.97 -2.90 -0.89; Zn -1.92 2.61 -0.13; O -0.01 -0.70 -3.21; O -2.42 -1.36 -1.77; Zn -1.51 -2.25 1.87", "formation_energy_eV": {"r²SCAN": 0.22, "HSE06": 0.04, "DD-PBE0": -0.5, "HISS": -0.4, "HSE06, relaxed": 0.02}, "notes": ["It came from the search at a single site, whose runs are in that one's record.", "The film doesn't go back once this form is undone, but in r²SCAN stays 0.18 eV over where it began, which could hide a gain of its own."]}, {"hydrogen_is": "H on metal", "hydrogen": [{"nearest_O_Å": 2.678, "its_metals": "Zn at 1.65 Å (3 O), Zn at 1.74 Å (4 O)", "Bader_charge_e": -0.4}], "H's_wavenumbers_cm⁻¹": [1418, 1174, 632], "film's_change": {"furthest_move": "Zn by 1.78 Å", "move_over_0.5_Å": "3 Zn", "bonds_broken": "3 Zn–O", "bonds_made": "2 Zn–O"}, "atoms_within_3.5_Å_xyz": "H 0.00 0.00 0.00; Zn -1.50 -0.22 -0.66; Zn -0.41 0.18 1.68; O -2.27 -0.64 1.28; O 2.51 -0.98 -0.23; O 0.40 -1.75 2.05; O -0.85 2.30 1.45; Zn 1.50 -1.44 -2.00; O -2.05 1.39 -1.58; O 2.05 2.02 0.77; Zn 2.75 0.28 1.22; Zn 1.68 -2.47 0.71; Zn -1.92 2.55 -0.10; O -2.35 -1.53 -1.75; O 0.98 -3.02 -0.94; O 0.04 -0.81 -3.25; Zn -1.47 -2.40 1.86", "formation_energy_eV": {"r²SCAN": 0.4, "HSE06": 0.21, "DD-PBE0": -0.31, "HISS": -0.19, "HSE06, relaxed": 0.2}}], "level_(+1/−1)_with_H⁻_alone_at_−1,_from_the_conduction_edge_eV": {"r²SCAN": 0.67, "HSE06": 0.48, "DD-PBE0": -0.03, "HISS": 0.11, "HSE06, relaxed": 0.46}, "methods_agree_on_its_sign": false, "lowest_hydroxyls_beside_two_trapped_electrons_at_charge_−1,_from_375_starts": [{"hydrogen_is": "a hydroxyl", "hydrogen": [{"nearest_O_Å": 0.967, "next_O_Å": 2.46, "between_those_O_Å": 3.05, "nearest_O's_metals": "Zn at 2.02 Å (5 O), Zn at 2.04 Å (3 O), Zn at 2.38 Å (5 O)", "Bader_charge_e": 0.57}], "trapped_electrons": {"of_the_highest_filled_level": "Zn with 3 O has 16% (and gains 0.47 e), Zn with 3 O has 15% (and gains 0.43 e), Zn with 3 O has 13% (and gains 0.32 e)", "closest_of_those_metals": "Zn–Zn at 2.38 Å, against 3.05 in the perfect film"}, "H's_wavenumbers_cm⁻¹": [3733, 862, 654], "film's_change": {"furthest_move": "O by 2.84 Å", "move_over_0.5_Å": "1 O and 2 Zn", "bonds_broken": "4 Zn–O", "bonds_made": "2 Zn–O"}, "atoms_within_3.5_Å_xyz": "H 0.00 0.00 0.00; O -0.37 -0.83 0.31; O 1.63 1.20 1.40; Zn -0.77 -0.61 2.28; Zn -2.39 -0.78 -0.03; Zn 1.02 -2.10 -1.14; O -0.09 1.25 -2.40; O -1.29 1.51 1.95; Zn -2.39 1.59 0.24; O 2.23 -1.82 0.55; Ga 0.33 2.41 1.93; Zn 2.39 -0.50 1.93; O -0.29 -1.68 -2.63", "formation_energy_eV": {"r²SCAN": 0.25, "HSE06": 0.04, "DD-PBE0": -0.41, "HISS": -0.14, "HSE06, relaxed": 0.03}, "notes": ["The film doesn't go back once this form is undone, but in r²SCAN stays 1.61 eV over where it began, which could hide a gain of its own."]}, {"hydrogen_is": "a hydroxyl", "hydrogen": [{"nearest_O_Å": 0.969, "next_O_Å": 2.19, "between_those_O_Å": 2.88, "nearest_O's_metals": "Zn at 2.04 Å (3 O), Zn at 2.17 Å (5 O), Zn at 2.23 Å (5 O)", "Bader_charge_e": 0.56}], "trapped_electrons": {"of_the_highest_filled_level": "Zn with 3 O has 9% (and gains 0.36 e), Zn with 3 O has 9% (and gains 0.32 e), Ga with 3 O has 8% (and gains 0.54 e)", "closest_of_those_metals": "Zn–Ga at 2.52 Å, against 2.69 in the perfect film"}, "H's_wavenumbers_cm⁻¹": [3674, 872, 593], "film's_change": {"furthest_move": "O by 2.91 Å", "move_over_0.5_Å": "1 O and 1 Zn", "bonds_broken": "1 Ga–O and 2 Zn–O", "bonds_made": "2 Zn–O"}, "atoms_within_3.5_Å_xyz": "H 0.00 0.00 0.00; O -0.46 0.78 0.35; O 1.75 -1.01 0.83; Zn 1.06 0.53 1.96; Zn -2.18 0.51 -0.70; O -1.18 -0.37 -2.13; Zn 1.69 -1.67 -0.99; Zn 0.39 2.64 -0.38; O 1.64 -0.29 -2.37; Ga 0.14 0.70 -2.85; O 0.05 -2.84 -1.21; O -0.24 2.32 -2.17; O 1.62 2.39 1.37; Ga -1.02 -2.12 -2.50; O -0.34 0.65 3.39", "formation_energy_eV": {"r²SCAN": 0.39, "HSE06": 0.22, "DD-PBE0": -0.2, "HISS": 0.13, "HSE06, relaxed": 0.2}, "notes": ["The film doesn't go back once this form is undone, but in r²SCAN stays 1.10 eV over where it began, which could hide a gain of its own."]}, {"hydrogen_is": "a hydroxyl", "hydrogen": [{"nearest_O_Å": 0.968, "next_O_Å": 2.51, "between_those_O_Å": 3.3, "nearest_O's_metals": "Zn at 2.05 Å (4 O), Ga at 2.19 Å (5 O), Zn at 2.19 Å (5 O)", "Bader_charge_e": 0.55}], "trapped_electrons": {"of_the_highest_filled_level": "Ga with 3 O has 18% (and gains 0.77 e), Zn with 3 O has 12% (and gains 0.23 e), Zn with 3 O has 10% (and gains 0.23 e)", "closest_of_those_metals": "Ga–Zn at 2.60 Å, against 3.30 in the perfect film"}, "H's_wavenumbers_cm⁻¹": [3691, 884, 647], "film's_change": {"furthest_move": "O by 2.61 Å", "move_over_0.5_Å": "1 O, 1 Ga and 3 Zn", "bonds_broken": "2 Ga–O and 3 Zn–O", "bonds_made": "1 Ga–O and 5 Zn–O"}, "atoms_within_3.5_Å_xyz": "H 0.00 0.00 0.00; O 0.76 0.17 -0.57; Zn -0.40 0.60 -2.38; O -1.73 1.28 1.30; Zn 2.30 -1.12 -0.19; O -1.91 -1.52 1.08; Ga 1.38 2.26 -0.38; Zn -0.17 1.21 2.40; Ga -0.28 -2.07 1.74; Zn -2.15 1.79 -0.46; O 1.11 -2.53 0.66; O -2.24 0.38 -1.75; O 1.08 2.34 1.46; O -0.05 2.49 -1.63; O 0.45 -0.80 2.96; Ga -2.91 -0.04 1.70", "formation_energy_eV": {"r²SCAN": 0.4, "HSE06": 0.18, "DD-PBE0": -0.24, "HISS": 0.12, "HSE06, relaxed": 0.17}, "notes": ["The film doesn't go back once this form is undone, but in r²SCAN stays 0.61 eV over where it began, which could hide a gain of its own."]}], "that_level_with_the_lower_of_H⁻_and_a_hydroxyl_beside_two_trapped_electrons_eV": {"r²SCAN": 0.67, "HSE06": 0.48, "DD-PBE0": -0.03, "HISS": 0.11, "HSE06, relaxed": 0.46}, "methods_agree_on_that_one's_sign": false, "notes": ["The defect was undone at 43 minima of charge +1, and the film gained under 0.05 eV at each."], "run_times": ["rough r²SCAN relaxations of a search, in our DFT code, 68 runs (156 to 157 atoms): 7 to 56 s each on one H200.", "rough r²SCAN relaxations of a search, in our DFT code (157 atoms): 29 s on one H100.", "r²SCAN single points at the search's sites, with the search for lower states, in our DFT code, 4 runs (157 atoms): 34 to 69 s each on one H200.", "r²SCAN relaxation and single point, in our DFT code, 11 runs (156 to 157 atoms): 10 to 16 s each on one H200.", "single points in HSE06, DD-PBE0, HISS, with the search for lower states, in our DFT code, 21 runs (156 to 157 atoms): 34 to 59 s each on one H200.", "HSE06 relaxation and single point, in our DFT code, 11 runs (156 to 157 atoms): 18 to 29 s each on one H200.", "single points in r²SCAN, HSE06, DD-PBE0, HISS, with the search for lower states, in our DFT code (156 atoms): 102 s on one H200.", "single points in HSE06, with the search for lower states, in our DFT code (156 atoms): 30 s on one H200.", "the whole cell's rough r²SCAN force constants, by finite differences, in our DFT code, 18 runs (157 atoms): 94 to 167 s each on one H200.", "r²SCAN saddle search and single point, in our DFT code, 11 runs (157 atoms): 12 to 31 s each on one H200.", "HSE06 saddle search and single point, in our DFT code, 11 runs (157 atoms): 19 to 25 s each on one H200.", "single points in HSE06, DD-PBE0, HISS, with the search for lower states, in our DFT code, 4 runs (157 atoms): 37 to 50 s each on one H100.", "the molecule H₂ in each method, in our DFT code (2 atoms): 42 s on one H200.", "r²SCAN saddle search and single point, in our DFT code, 2 runs (157 atoms): 184 to 200 s each on 8 vCPUs (AMD EPYC).", "HSE06 saddle search and single point, in our DFT code, 2 runs (157 atoms): 25 to 27 s each on one H100.", "the whole cell's rough r²SCAN force constants, by finite differences, in our DFT code, 2 runs (157 atoms): 117 to 125 s each on one H100.", "r²SCAN force constants by finite differences, in our DFT code, 9 runs (157 atoms): 10 to 15 s each on one H200.", "rough r²SCAN relaxations of a search, in our DFT code, 99 runs (156 to 157 atoms): 120 to 2,080 s each on 4 vCPUs (AMD EPYC, Intel Xeon).", "r²SCAN relaxation and single point, in our DFT code, 6 runs (156 to 157 atoms): 122 to 553 s each on 8 vCPUs (AMD EPYC, Intel Xeon).", "single points in HSE06, DD-PBE0, HISS, with the search for lower states, in our DFT code, 2 runs (157 atoms): 652 to 970 s each on 16 vCPUs (AMD EPYC).", "HSE06 relaxation and single point, in our DFT code, 2 runs (157 atoms): 348 to 842 s each on 16 vCPUs (AMD EPYC, Intel Xeon).", "r²SCAN force constants by finite differences, in our DFT code, 3 runs (157 atoms): 270 to 322 s each on 8 vCPUs (AMD EPYC).", "HSE06 relaxation and single point, in our DFT code (157 atoms): 22 s on one H100."]}